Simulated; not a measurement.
{"formula": "SiO2", "space_group": "P4_12_12", "property": "second-order optical susceptibility", "method": {"name": "the symmetry of the structure as r²SCAN relaxed it, within 0.03 Å", "program": "dft", "known_error": "It is exact for that structure, but the relaxation can lose a weak distortion, and can't find one that the starting structure's symmetry forbids."}, "notes": ["It is zero at low frequency, since the point group allows only d₁₄ = −d₂₅, which Kleinman's symmetry forbids there. At higher frequencies d₁₄ needn't be zero.", "The remaining notes are on the crystal's structure and ground state.", "A real form can lie above another if it is made at high pressure or temperature. DFT can also misrank two forms, as r²SCAN puts rutile above anatase, and hcp Co above bcc.", "The gap in r²SCAN is typically 20 to 30% too narrow, by our tests."], "caution": "The crystal's structure or ground state is in some doubt; see the notes after the results.", "structure": {"cell": {"a": 4.982, "c": 6.921}, "sites": [["Si", "4a", 0.1979, 0.1979, 0], ["O", "8b", 0.1086, 0.7617, 0.4311]], "relaxed_in": "r²SCAN", "starting_structure": "a calculated one from the Materials Project"}, "values": {"powder_d_pm_per_V": 0.0, "largest_d_with_pump_and_harmonic_polarised_alike_pm_per_V": 0.0}, "ground_state": {"method": "r²SCAN", "program": "dft", "energy_above_hull_meV_per_atom": 7, "magnetic_order": "none"}, "notes_on_the_results": {"notes": ["The remaining notes are on the crystal's structure and ground state.", "The crystal's relaxation began in space group P2_12_12_1 with 24 atoms in the primitive cell, and ended within 0.03 Å of the higher symmetry of space group P4_12_12.", "The crystal lies 7 meV per atom above another structure of this formula, a measured one (COD 9005017) in space group P3_221."]}}